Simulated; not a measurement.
{"formula": "Pd5CuZn2", "space_group": "Pbam", "property": "orbital make-up of the electronic states", "method": {"name": "r²SCAN, with Löwdin's projections of the states", "program": "our DFT code", "known_error": "In our tests on 61 crystals, our DFT code and VASP agreed within 0.05 eV on a centre and 1 point on a share nine times in ten, but another choice of orbitals often changes a share by 10 to 60% of itself, and typically moves a centre by 0.1 eV, or by 0.3 for an early metal's d and 0.7 for a metal's p."}, "notes": ["Our DFT code projects the states on free atoms' orbitals, made orthogonal by Löwdin's method, and our own script averages over energy, so counts and shares are approximate.", "A shell's centre is the mean energy of the middle 80% of its filled states, over all its element's atoms, and its marks are the means around their 10% and 90% points. Its count includes its share of the bonds, so a formally empty shell has one too.", "In our tests against measurement (in arXiv:1505.05245 and arXiv:2007.11150), r²SCAN put the d states of Zn and Cd 1.6 to 3.2 eV too high.", "Energies are from the Fermi level, and states are counted down to −12 eV, or −17 for Zn 3d. A shell may have gaps between its marks, so its centre is a mean and needn't be a level. Weight in a distant band can pull a mark far out, and the centre too.", "Densities of states are of both spins, and are converged to about 5%, except beside narrow peaks and in dips. Those at the Fermi level are averaged over about 0.1 eV, so beside a steep edge they take in its tail.", "The rest of the states lies in shells that aren't named, such as most elements' outer s, or in no orbital, as between the atoms. Most metals' empty p shells aren't projected on, so their neighbours' counts and shares take in part of that weight."], "values": {"filled_shells": {"Pd 4d": {"electrons_per_atom": 9.5, "centre_eV": -2.54, "lower_mark_eV": -4.5, "upper_mark_eV": -0.8}, "Cu 3d": {"electrons_per_atom": 9.8, "centre_eV": -2.05, "lower_mark_eV": -3.8, "upper_mark_eV": -0.8}, "Zn 3d": {"electrons_per_atom": 10.0, "centre_eV": -6.94, "lower_mark_eV": -7.1, "upper_mark_eV": -6.2}}, "states_at_the_fermi_level_per_eV_per_atom": 0.4, "mean_states_per_eV_per_atom_in_ranges_from_the_fermi_level": {"−1.5 to 0 eV": 1.51, "−0.3 to 0 eV": 0.79, "0 to 0.3 eV": 0.29, "0 to 1.5 eV": 0.25}, "shares_at_the_fermi_level_percent": {"Pd 4d": 56, "Cu 3d": 9, "Zn 3d": 1, "the rest": 35}, "states_at_the_fermi_level_per_eV_per_atom_of_its_element": {"Pd 4d": 0.36, "Cu 3d": 0.28, "Zn 3d": 0.01}}, "structure": {"cell": {"a": 5.285, "b": 10.214, "c": 4.173}, "sites": [["Pd", "2a", 0, 0, 0], ["Pd", "4g", 0.1321, 0.2633, 0], ["Pd", "4h", 0.1695, 0.6137, 0.5], ["Cu", "2c", 0, 0.5, 0], ["Zn", "4h", 0.1633, 0.87, 0.5]], "relaxed_in": "r²SCAN", "starting_structure": "a calculated one from the Alexandria database"}, "ground_state": {"method": "r²SCAN", "program": "our DFT code", "energy_above_hull_meV_per_atom": 32, "magnetic_order": "none"}, "notes_on_the_results": {"notes": ["Within 1.5 eV of the Fermi level the density of states, per eV and atom and averaged over about 0.1 eV, is highest (2.82) at −1.40 eV. It stays above half of that from −2.18 to −0.98 eV, which reaches beyond those 1.5 eV. Within 1.5 eV of the Fermi level it is lowest (0.22) at +0.55 eV."]}, "run_times": {"this_property": ["Our DFT code, r²SCAN single point with density of states (16 atoms, 252 k-points, 1,456-point k-mesh for the density of states): 91 s on 16 vCPUs (Intel Xeon)."]}}